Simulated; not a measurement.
{"formula": "SrLaCuTeS2", "space_group": "Cmcm", "property": "band gap", "method": {"name": "HSE06, without phonons or spin–orbit coupling, but for the values that name the coupling", "program": "dft", "known_error": "In our tests on 80 compounds of Cu or Ag, HSE06 missed the measured gap by 0.35 eV on average, and was usually too narrow."}, "notes": ["The change that spin–orbit coupling makes to the gap is from HSE06 made self-consistent with it.", "Coordinates of k are in the reciprocal axes of the conventional cell."], "structure": {"cell": {"a": 4.138, "b": 13.833, "c": 11.564}, "sites": [["Sr", "4c", 0, 0.2147, 0.25], ["La", "4a", 0, 0, 0], ["Cu", "4c", 0, 0.5202, 0.25], ["Te", "4c", 0, 0.9012, 0.25], ["S", "8f", 0, 0.3767, 0.5912]], "relaxed_in": "r²SCAN+rVV10", "starting_structure": "a calculated one from the Open Quantum Materials Database"}, "values": {"band_gap_eV": 1.7, "gap_type": "direct", "valence_top_at": "zone-boundary point k = (0, 1, 0)", "conduction_bottom_at": "zone-boundary point k = (0, 1, 0)", "least_direct_gap_eV": 1.7, "band_gap_with_spin_orbit_eV": 1.63, "least_direct_gap_with_spin_orbit_eV": 1.63}, "ground_state": {"method": "r²SCAN+rVV10", "program": "dft", "energy_above_hull_meV_per_atom": 80, "band_gap_eV": 1.23, "band_gap_with_spin_orbit_eV": 1.19, "magnetic_order": "none"}, "run_times": {"this_property": ["HSE06 single point with band energies (12 atoms, 81 k-points, bands at 3 k-points): 69 s on 16 vCPUs (AMD EPYC).", "HSE06 single point (12 atoms, 12 k-points): 14 s on 16 vCPUs (AMD EPYC).", "HSE06+SOC single point (12 atoms, 12 k-points): 51 s on 16 vCPUs (AMD EPYC).", "Together these used 36 vCPU-minutes."]}}